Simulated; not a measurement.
{"formula": "K3HSe", "space_group": "Pm-3m", "property": "effective masses", "method": {"name": "r²SCAN+rVV10 without spin–orbit coupling or phonons, as the bare bands' conductivity masses, averaged over each edge's carriers at 300 K", "program": "The DFT code and BoltzTraP2 26.3.1", "known_error": "In our tests against HSE06 with spin–orbit coupling, r²SCAN's mean masses were 8% off for the electrons of 12 semiconductors and 13% off for the holes of nine, which were mostly too light."}, "notes": ["The distance to the next band is the least at one k-point, among the states within 0.1 eV of the edge.", "Spin–orbit coupling splits a degenerate valence top, and in our tests on nine cubic crystals made the holes' density-of-states mass 1.8 times lighter.", "The remaining notes are on the crystal's structure and ground state.", "The gap in r²SCAN+rVV10 is typically 20 to 30% too narrow, by our tests."], "structure": {"cell": {"a": 5.095}, "sites": [["K", "3c", 0, 0.5, 0.5], ["H", "1b", 0.5, 0.5, 0.5], ["Se", "1a", 0, 0, 0]], "relaxed_in": "r²SCAN+rVV10", "starting_structure": "a calculated one from the Alexandria database"}, "values": {"electron_mass_mₑ": 0.5, "electron_density_of_states_mass_mₑ": 0.48, "effective_density_of_conduction_states_at_300_K_per_cm3": 8.3e+18, "conduction_bottom_at": "Γ", "distance_to_the_next_conduction_band_eV": 0.62, "hole_mass_mₑ": 1.8, "hole_density_of_states_mass_mₑ": 4.8, "effective_density_of_valence_states_at_300_K_per_cm3": 2.6e+20, "valence_top_at": "Γ", "distance_to_the_next_valence_band_eV": 0.0}, "ground_state": {"method": "r²SCAN+rVV10", "program": "dft", "energy_above_hull_meV_per_atom": 17, "magnetic_order": "none"}, "notes_on_the_results": {"notes": ["Three bands meet at the valence top, to within 5 meV."]}, "run_times": {"this_property": ["r²SCAN+rVV10 single point with band energies, 5 runs (5 atoms, 5×5×5 k-mesh): from 5 s (bands at 1 k-point) to 10 s (bands at 104 k-points) on 4 vCPUs (Intel Xeon), summing to 39 s.", "r²SCAN+rVV10 single point with band energies, 2 runs (5 atoms, 5×5×5 k-mesh, bands at 320 k-points): 5 to 7 s each on 16 vCPUs (Intel Xeon).", "BoltzTraP2, band interpolation and Boltzmann transport (5 atoms, 6 bands, 308 irreducible k-points): 12 s on 4 vCPUs (Intel Xeon).", "Together these used 6.6 vCPU-minutes."]}}